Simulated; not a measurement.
{"step": "Co(CH2CHCH2)(CO)3* → Co(CH2CHCH2)(CO)2* + CO*", "face": "CoSi₂(111)", "about": "Part of a network of reactions for the thermal atomic layer deposition of CoSi2 on itself. The slab was cut from the crystal at rev-vdW-DF2's lattice (a = 5.349 Å), and is 10.7 Å thick, with its lowest 50% of atoms held and Si outermost. In rev-vdW-DF2 it had the lowest surface energy of 18 endings of 9 low-index faces that aren't polar, each in its smallest cell, at chemical potentials midway between those of the film's equilibria with its two neighbouring solids. In rev-vdW-DF2's tests of this slab with Cl, CO and an adatom, a finer k-mesh than the energies' moved an energy of adsorption by up to 0.02 eV (1.6%), a wider cell (where the site was the same) by 0.01 eV (1.2%), and more held layers by 0.09 eV (7.5%), where the percentages are of those energies' mean size.", "method": "Plane-wave PAW DFT in our DFT code. rev-vdW-DF2 made the structures and vibrations, from starts that learned potentials proposed, and r²SCAN+rVV10, optB88-vdW and RPBE are single points on those structures. optB88-vdW is close kin to rev-vdW-DF2, so their agreement shows little, and RPBE has no dispersion, so it binds large fragments too weakly. A star marks what is adsorbed. Each fragment is alone in its cell on a clean face, where a film that grows is crowded and rough. Energies are electronic, with no zero-point energy unless they say so. The slab is Co48Si96, with its lowest 72 atoms held, in a cell of 1.49 nm² by 30 Å, with a dipole correction. Its k-mesh is 2×2 shifted for structures and 3×3 shifted for energies, which are extrapolated from a Gaussian smearing of 0.2 eV. Each energy had a search for lower electronic states. rev-vdW-DF2's also tested for a magnet, and the other methods have spin only where it found one. Wavenumbers are with the slab held still, so by the reduced mass the stretch of a bond to one of its atoms is too low, by up to about half where that atom is much the lighter. Reactants and products are each at their lowest found, and apart, from runs that aren't among those timed here. For a metal complex that any cycle doses, a whole silane, H2, O2, O3 and N2O, that is only among the forms in which it lands from the gas. Free molecules and solids were relaxed in rev-vdW-DF2 too, in cells and meshes of their own, and each method has one cutoff for them and the slab. Atoms count as bonded within 1.22 times the sum of their covalent radii plus 0.1 Å, and hollows of different stacking aren't told apart.", "search": "The learned potential PET-MAD began 18 scans and 40 guesses with the bonds half made, and refined the lowest, which it also tried at 24 other places. Another learned potential climbed from 32 copies of the lowest tops. DFT tried 3 of the lowest paths, and a lower one may exist. Moves between sites and conformers are taken to be faster than the step. One calculator jumped between all these structures, which is the likely cause of any warning on its trajectory's energy.", "known_errors": ["Against 15 barriers of small molecules on Ru, Rh, Ir and NiAl, derived from measurements (three are those of functionals that match molecular beams, one of them RPBE), the mean absolute error was 0.41 eV (46% of the mean size) in rev-vdW-DF2, 0.50 (55%) in r²SCAN+rVV10, 0.35 (39%) in optB88-vdW and 0.16 (18%) in RPBE. On average rev-vdW-DF2 put the 7 from the gas 0.56 eV (77%) too low, the 5 splittings on the surface 0.29 eV (31%) too low and the 3 recombinations 0.28 eV (22%) too high. In rev-vdW-DF2, 29 differences between them of over 0.2 eV (0.87 on average) were 58% off, and 86% had the right sign. So rev-vdW-DF2 missed our pass mark (0.2 eV and 25%, with differences under 50% off and 85% right in sign). RPBE met it. Trends between faces are barely tested. No measured case had a halogen, a precursor or a large ligand, or was on Mo or a silicide.", "In all 26 whole reactions that were checked against tabulated enthalpies (of metal halides, carbonyls and RuO₄), all four methods put the way from the gaseous precursor to the film too far uphill, by a mean 1.6 to 1.9 eV a molecule (47% to 57% of the mean size). Their spread doesn't show this error, and how it's shared among the steps is unknown.", "A random 162 steps were searched again on PET-MAD alone, about three times as hard and from another seed. In rev-vdW-DF2 its top was over 0.1 eV lower (about 14% of a typical barrier) in 24, and that much higher in 11. Only 10 of the lower ones were converged saddles that lead to the products, and those were at most 0.5 eV lower.", "As a test of the program alone, VASP made r²SCAN+rVV10 single points on the same structures for 1099 steps of smaller fragments without spin. Its barriers differed from our DFT code's by a mean 0.004 eV (0.6% of their mean size), and by at most 0.03."], "outcome": "The top is a saddle that was converged on DFT's forces, with a negative curvature along its mode. DFT relaxations from its two sides gave the structures before and after it. Those could stop at 0.05 eV/Å, so either may be a shelf and no true minimum.", "top_above_the_reactants_eV": {"rev-vdW-DF2": 0.27, "r²SCAN+rVV10": 0.1, "optB88-vdW": 0.43, "RPBE": 0.84, "range": "0.74 eV, 180% of their mean size (0.33 eV without RPBE)"}, "top_above_the_free_molecule_eV": {"rev-vdW-DF2": -0.29, "r²SCAN+rVV10": -0.52, "optB88-vdW": -0.26, "RPBE": 1.13, "range": "1.65 eV, 300% of their mean size (0.26 eV without RPBE)", "signs": "differ, but only by RPBE's"}, "reaction_energy_eV": {"rev-vdW-DF2": -1.67, "r²SCAN+rVV10": -2.16, "optB88-vdW": -1.42, "RPBE": -1.01, "range": "1.15 eV, 73% of their mean size (0.74 eV without RPBE)", "signs": "agree"}, "rates": {"about": "By transition-state theory, at kT/h over the highest in free energy of the top and the two sides, with no tunnelling, diffusion or count of equivalent paths. Where two fragments meet, a constant is per site, and is to be multiplied by both coverages. The adsorbate's atoms vibrate harmonically on a rigid slab, with imaginary modes and those under 50 cm⁻¹ raised to that, which understates the entropy of what is loosely bound.", "°C": [200, 300, 400], "forward": {"rev-vdW-DF2_zero_point_change_to_the_top_eV": -0.03, "rev-vdW-DF2_prefactor_over_the_top_at_300_°C_per_s": "8.5e+10", "log10_rate_constant_per_s": {"rev-vdW-DF2": [8.4, 8.9, 9.2], "r²SCAN+rVV10": [10.2, 10.4, 10.4], "optB88-vdW": [6.7, 7.4, 7.9], "RPBE": [2.3, 3.8, 4.9], "range": [7.9, 6.6, 5.5], "range_without_RPBE": [3.5, 3.0, 2.5]}}, "backward": {"rev-vdW-DF2_zero_point_change_to_the_top_eV": -0.01, "rev-vdW-DF2_prefactor_over_the_top_at_300_°C_per_s": "1.7e+13", "log10_rate_constant_per_s": {"rev-vdW-DF2": [-7.4, -3.7, -1.2], "r²SCAN+rVV10": [-10.8, -6.5, -3.6], "optB88-vdW": [-6.5, -3.0, -0.5], "RPBE": [-6.4, -2.9, -0.5], "range": [4.4, 3.6, 3.1], "range_without_RPBE": [4.3, 3.5, 3.1]}}, "from_the_gas": {"about": "Of an ideal gas that is trapped at every collision, and then either leaves or takes this step, on 15 sites a nm².", "collisions_per_site_and_s_at_10_Pa": [6000.0, 5400.0, 5000.0], "log10_chance_per_collision": {"rev-vdW-DF2": [-3.5, -3.9, -4.2], "r²SCAN+rVV10": [-1.0, -1.9, -2.4], "optB88-vdW": [-3.9, -4.2, -4.4], "RPBE": [-18.6, -16.4, -14.8], "range": [17.6, 14.5, 12.4], "range_without_RPBE": [2.9, 2.3, 2.0]}}}, "in_rev-vdW-DF2": {"apart": {"Co(CH2CHCH2)(CO)3*": "no bond to the slab", "Co(CH2CHCH2)(CO)2*": "Co to 1 Co and 1 Si; C to 1 Si; C to 1 Co and 1 Si; O to 1 Si", "CO*": "C to 1 Co"}, "along_the_path": {"before": {"eV_against_the_top_on_the_structures_mesh": -0.32, "parting_Co1–C12_Å": 1.84, "bonded": "Co to 1 Si; C to 1 Co and 1 Si; O to 1 Si; C to 1 Si"}, "top": {"eV_against_the_top_on_the_structures_mesh": 0.0, "parting_Co1–C12_Å": 1.98, "bonded": "Co to 1 Si; C to 1 Co and 1 Si; C to 1 Si"}, "after": {"eV_against_the_top_on_the_structures_mesh": -1.33, "parting_Co1–C12_Å": 3.94, "bonded": "Co to 1 Co and 2 Si; C to 1 Co"}}, "at_the_top": {"bonds_to_the_slab_Å": {"Co1–Si(s)": [2.61], "C12–Co(s)": [1.85], "C12–Si(s)": [2.28], "C14–Si(s)": [2.31]}, "own_bonds_Å": {"Co1–C2": 2.14, "Co1–C5": 2.04, "C2–C5": 1.41, "Co1–C7": 2.15, "C5–C7": 1.41, "Co1–C10": 1.77, "C10–O11": 1.15, "Co1–C12": 1.98, "C12–O13": 1.22, "Co1–C14": 1.79, "C14–O15": 1.17}, "bader_charge_e": -0.49, "bader_charges_e": {"Co1": 0.6, "C2": -0.11, "C5": -0.09, "C7": -0.1, "C10": 0.99, "O11": -1.1, "C12": 0.51, "O13": -1.12, "C14": 0.76, "O15": -1.1}, "work_function_eV": {"clean": 5.15, "with_it": 4.71}, "d_band_centre_of_the_bonded_atoms_when_clean_eV": -1.25, "largest_move_of_a_slab_atom_Å": 0.5, "wavenumbers_cm-1": "118i 30 44 56 81 96 110 117 130 155 176 234 308 324 349 368 377 403 427 461 481 497 523 557 577 770 781 902 944 951 963 1011 1201 1215 1381 1461 1493 1556 1893 2028 2993 3025 3031 3113 3121", "structure_Å": "Co1 0.00 0.00 2.41; C2 1.31 -1.42 3.33; H3 1.35 -1.15 4.38; H4 2.28 -1.59 2.85; C5 0.15 -2.00 2.78; H6 0.23 -2.59 1.85; C7 -1.11 -1.63 3.27; H8 -1.25 -1.33 4.31; H9 -2.01 -1.97 2.74; C10 0.29 1.13 3.74; O11 0.46 1.87 4.60; C12 1.64 0.68 1.54; O13 2.58 1.22 2.09; C14 -1.66 0.66 2.24; O15 -2.71 1.02 2.61; Si(s) -1.12 0.15 0.06; Co(s) 1.17 0.19 -0.19; Si(s) 2.35 2.17 -0.05"}}, "notes": ["Co(CH2CHCH2)(CO)3* is taken as it lands from the gas, with no full bond from its Co to the slab. A form with one may be much lower, and may be the one in which it lands on another face.", "Whatever has over nine atoms other than H is in a wider cell than the rest. Each energy is taken against its own cell's clean slab.", "In RPBE the reactant lies above the free molecule at this structure, so that method's rates here mean little."], "run_times": ["a search for a fragment's poses with the learned potential PET-MAD (159 atoms): 2,189 s on 16 vCPUs (AMD EPYC).", "a search for a step's saddles with the learned potential PET-MAD (159 atoms): 3,813 s on 16 vCPUs (AMD EPYC).", "rev-vdW-DF2 search for a saddle and its ends in our DFT code, with the learned potential PET-MAD choosing the steps, 2 runs (159 atoms): 1,854 to 3,273 s each on 16 vCPUs (AMD EPYC).", "rev-vdW-DF2 relaxation of a slab in our DFT code (144 atoms): 66 s on 16 vCPUs (AMD EPYC).", "rev-vdW-DF2 single point on a slab in our DFT code, with a search for lower electronic states, 3 runs (144 to 159 atoms): 41 to 1,078 s each on 16 vCPUs (AMD EPYC).", "r²SCAN+rVV10 single point on a slab in our DFT code, with a search for lower electronic states, 2 runs (144 to 159 atoms): 256 to 489 s each on 16 vCPUs (AMD EPYC).", "optB88-vdW single point on a slab in our DFT code, with a search for lower electronic states, 2 runs (144 to 159 atoms): 76 to 122 s each on 16 vCPUs (AMD EPYC).", "RPBE single point on a slab in our DFT code, with a search for lower electronic states, 2 runs (144 to 159 atoms): 65 to 119 s each on 16 vCPUs (AMD EPYC).", "searches for saddles and their ends with a learned potential, and not DFT (159 atoms): 41 s on one shared H100.", "rev-vdW-DF2 force constants of an adsorbate by finite differences in our DFT code, 3 runs (159 atoms): 1,032 to 1,366 s each on 16 vCPUs (AMD EPYC)."]}